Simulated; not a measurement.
{"formula": "Sr2PdCuSb2", "space_group": "P-6m2", "property": "electric field gradients and quadrupole couplings", "method": {"name": "r²SCAN+rVV10", "program": "our DFT code", "known_error": "In our tests on 74 crystals, 83 quadrupole couplings of various elements lay typically 10% from the measured ones, and within 25% four times in five, though small ones can be far off."}, "notes": ["The gradients are for atoms at rest. Vzz is the tensor's principal value of largest size. A coupling is the size of eQVzz/h, for the isotope's tabulated quadrupole moment Q (Stone, IAEA, INDC(NDS)-0833, 2021). A site's number counts its element's sites in the structure's order.", "Spin–orbit coupling is left out, which can move the gradients at and beside Sb. In our tests it moved some heavy elements' by next to nothing, and Bi's in Bi₂Se₃ by over half.", "The gradient at Pd is what is left of large parts that cancel. In our repeats of gradients over 0.3 × 10²¹ V/m² that passed our other checks, our DFT code's and VASP's sizes differed by over a quarter at 3 of 36 sites of Pd and 12 of 55 of Pt."], "caution": "Some of these results are doubtful; see the notes after them.", "structure": {"cell": {"a": 4.495, "c": 9.052}, "sites": [["Sr", "2g", 0, 0, 0.2487], ["Pd", "1c", "1/3", "2/3", 0], ["Cu", "1f", "2/3", "1/3", 0.5], ["Sb", "1d", "1/3", "2/3", 0.5], ["Sb", "1e", "2/3", "1/3", 0]], "relaxed_in": "r²SCAN+rVV10", "starting_structure": "a calculated one from the Open Quantum Materials Database"}, "values": {"sites": {"Sr": {"Vzz_1e21_V_per_m2": -1.23, "asymmetry": 0.0, "isotope": "87Sr", "quadrupole_coupling_size_MHz": 9.06, "highest_NQR_line_MHz": 1.51}, "Pd": {"Vzz_1e21_V_per_m2": 5.05, "asymmetry": 0.0, "isotope": "105Pd", "quadrupole_coupling_size_MHz": 80.7, "highest_NQR_line_MHz": 24.2}, "Cu": {"Vzz_1e21_V_per_m2": 5.81, "asymmetry": 0.0, "Vzz_axis": "along c", "isotope": "63Cu", "quadrupole_coupling_size_MHz": 30.9, "highest_NQR_line_MHz": 15.5}, "Sb1": {"Vzz_1e21_V_per_m2": -12.4, "asymmetry": 0.0, "isotope": "121Sb", "quadrupole_coupling_size_MHz": 162, "highest_NQR_line_MHz": 48.7}, "Sb2": {"Vzz_1e21_V_per_m2": -12.9, "asymmetry": 0.0, "isotope": "121Sb", "quadrupole_coupling_size_MHz": 169, "highest_NQR_line_MHz": 50.7}}}, "ground_state": {"method": "r²SCAN+rVV10", "program": "our DFT code", "energy_above_hull_meV_per_atom": 0, "magnetic_order": "none"}, "notes_on_the_results": {"notes": ["By Löwdin's projections, Cu's d orbitals hold 9.79 electrons, and dxy + dx²−y² − (dxz + dyz)/2 − dz² is −0.05, with z along the axis of Vzz. These counts move charge from anions to cations, so they compare only between sites with like neighbours, and to about 0.03 electron. A positive imbalance makes Vzz more positive, but uneven p orbitals, which aren't counted, often outweigh it.", "At Sr, Pd, Sb1 and Sb2, a coarser mesh of k-points may change the gradient by up to a quarter, or by 0.04 × 10²¹ V/m² where it is small."]}, "run_times": {"this_property": ["Our DFT code, r²SCAN+rVV10 single point with electric field gradients (6 atoms, 2,916 k-points): 15 s on 16 vCPUs (AMD EPYC).", "Our DFT code, r²SCAN+rVV10 single point with electric field gradients (6 atoms, 1,372 k-points): 30 s on 4 vCPUs (AMD EPYC).", "Our DFT code, r²SCAN+rVV10 single point (6 atoms, 726 k-points): 34 s on 4 vCPUs (AMD EPYC).", "Together these used 8.3 vCPU-minutes."]}}